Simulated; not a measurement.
{"formula": "AgBSe2", "space_group": "I-42d", "property": "point defect", "of": {"defect": "Se on B's site"}, "method": {"name": "HSE06 supercell at one k-point, with the atoms held where r²SCAN left them after a search in PBEsol, and corrected for its size", "program": "VASP 6.6.1, with our DFT code for the band gap and the permittivities, and pydefect 0.10.1 for the correction", "known_error": "This sort of defect wasn't checked systematically, but donors' levels deeper than 0.1 eV were 0.3 eV from measured ones on average, and anion vacancies' 0.5 eV; it binds localised holes less deeply than our study in r²SCAN, by up to 2 eV in the widest gaps."}, "notes": ["Charges from +3 to −3 were calculated, in a supercell of 48 atoms whose images lie 10.2 Å apart. There, at one mean-value k-point, away from Γ, VASP relaxed 24 defect structures with PBEsol, and then, with r²SCAN, the best at each charge that the defect held. A relaxation stops, often at its first step in the second functional, once it is predicted to gain under 4 meV more in the first or 8 meV in the second, and that gain is counted. One that runs out of steps may have up to 50 meV left. The size correction (after Kumagai and Oba) uses a static permittivity of 9.3 to 10.8 by axis.", "Only the nearest neighbours are listed, so longer bonds may be left out.", "The remaining notes are on the crystal's structure and ground state.", "r²SCAN puts Cu's and Ag's filled d levels too high, so such a compound's gap is typically 0.6 to 1.1 eV too narrow, and can close."], "caution": "Some of these results are doubtful; see the notes after them.", "values": {"host_band_gap_eV": 2.62, "stable_charges": [1, 0, -1, -2, -3], "transition_levels": [{"charges": "+1/0", "above_valence_band_eV": 0.2, "below_conduction_band_eV": 2.42}, {"charges": "0/-1", "above_valence_band_eV": 0.92, "below_conduction_band_eV": 1.7}, {"charges": "-1/-2", "above_valence_band_eV": 1.77, "below_conduction_band_eV": 0.85}, {"charges": "-2/-3", "above_valence_band_eV": 1.96, "below_conduction_band_eV": 0.66}]}, "structure": {"cell": {"a": 5.79, "c": 9.119}, "sites": [["Ag", "4a", 0, 0, 0], ["B", "4b", 0, 0, 0.5], ["Se", "8d", 0.3302, 0.25, 0.125]], "relaxed_in": "r²SCAN", "starting_structure": "a calculated one from the Alexandria database"}, "ground_state": {"method": "r²SCAN", "program": "our DFT code", "energy_above_hull_meV_per_atom": 54, "magnetic_order": "none"}, "notes_on_the_results": {"notes": ["VASP then ran HSE06 on seven of the defect's structures and on the perfect cell, with the atoms held. Those are the states that were stable in r²SCAN or might become so, and the hybrid hasn't tested any other charge. The valence-band top is the perfect cell's highest level, moved by r²SCAN's step from its k-point to the true top, and the gap of 2.6 eV is HSE06's by our DFT code.", "A carrier is widely spread in the hybrid. In so small a cell its exchange with itself and the size correction then make its level too deep, so that isn't settled.", "A charge of +2 isn't counted, since its last carriers are probably the band's own, which only so small a cell holds near the defect.", "As the Fermi level rises through the gap, the defect's charge seems to go from +2 to +1, then 0, then −1, then −2, then −3. (+2/+1) isn't settled, and came out 0.10 eV above the valence-band top and 2.51 eV below the conduction-band bottom. (+1/0) lies 0.20 eV above the valence-band top and 2.42 eV below the conduction-band bottom. (0/−1) lies 0.92 eV above the valence-band top and 1.70 eV below the conduction-band bottom. (−1/−2) lies 1.77 eV above the valence-band top and 0.85 eV below the conduction-band bottom. (−2/−3) lies 1.96 eV above the valence-band top and 0.66 eV below the conduction-band bottom.", "Counting from the valence-band top, the study from r²SCAN's energies, in the same gap, has (+1/0) unsettled at 0.49 eV; (0/−1) at 0.85 eV; (−1/−2) at 1.64 eV; (−2/−3) at 2.01 eV. That study's energy at a charge of 0 isn't plain r²SCAN's, whose self-interaction tends to spread a carrier. The trapped hole's energy is taken from its orbital, as calculated in the same structure without that carrier. Not all of that study's levels are settled.", "At a charge of +2, with one unpaired electron and 31% of the atoms' spin on one Se, it has 4 Se at 2.43 to 2.74 Å, where B had 4 Se at 2.09 Å, and lies 0.3 Å off the site, and 2 Se atoms have moved 0.6 to 0.8 Å away from the defect's site. At a charge of +1, it has 4 Se at 2.48 to 2.92 Å and 1 Ag at 2.77 Å, where B had 4 Se at 2.09 Å, and lies 0.7 Å off the site. At a charge of 0, with one unpaired electron and 60% of the atoms' spin on two Se, it has 3 Se at 2.39 to 2.65 Å and 1 Ag at 2.82 Å, where B had 4 Se at 2.09 Å (of which 1 Se is now 3.20 Å away), and lies 1.2 Å off the site, and 2 Ag atoms have moved 0.9 to 1.1 Å off their sites. At a charge of −1, it has 3 Se at 2.44 to 2.65 Å and 1 Ag at 2.84 Å, where B had 4 Se at 2.09 Å (of which 1 Se is now 3.16 Å away), and lies 1.2 Å off the site, and one Se atom has moved 1.3 Å away from the defect's site. At a charge of −2, with one unpaired electron and 51% of the atoms' spin on two Se, it has 2 Se at 2.40 to 2.71 Å and 2 Ag at 2.76 to 2.89 Å, where B had 4 Se at 2.09 Å (of which 2 Se are now 3.04 to 3.20 Å away), and lies 1.5 Å off the site, and one Se atom has moved 1.5 Å away from the defect's site, and two Se have formed a bond of 2.87 Å.", "At a charge of +2 a carrier has a wide orbital, which in so small a cell gains up to 0.14 eV too much by exchange with itself, so it may be bound that much less. With self-interaction taken out, the study in r²SCAN traps a hole 0.85 eV from the valence-band top, at a charge of 0. Methods can differ by half an eV or more on such a carrier, even on one structure.", "At a charge of −3 at least one starting structure didn't settle, or rearranged the whole cell, and is left out. That near the valence-band top, and at so high a charge, (+2/+1) may not lie in the gap at all, given the error of the correction for the cell's size.", "The charge −2 is stable by only 0.09 eV, which is within this method's error, so it may not be stable at all. HSE06 often makes so wide a gap too narrow, by a few tenths of an eV or, in the widest, by over 2 eV, so levels may lie further from one edge or both than is given, and one just inside the true gap may be missed."]}, "run_times": {"this_property": ["Our DFT code, r²SCAN single point (8 atoms, 75 k-points): 8 s on 4 vCPUs (Intel Xeon Platinum 8488C).", "Our DFT code, HSE06 single point with band energies (8 atoms, 75 k-points, bands at 5 k-points): 72 s on 16 vCPUs (Intel Xeon).", "Our DFT code, r²SCAN single point with band energies (8 atoms, 5×5×5 k-mesh, bands at 4 k-points): 7 s on 4 vCPUs (Intel Xeon).", "Our DFT code, r²SCAN DFPT Γ-point phonons, permittivity and Born charges with their ground state (8 atoms, 5×5×5 k-mesh, further k-points of its own for the field's response): 32 s on 16 vCPUs (AMD EPYC).", "pydefect, finite-size charge corrections, 37 runs: 1 to 3 s each on 4 vCPUs (AMD EPYC), summing to 90 s.", "Its runs, timed or not, include those on the perfect crystal, and the semilocal search for the defect's structures."]}}